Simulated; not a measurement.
{"formula": "C12H12Br2CdN2", "space_group": "C2/c", "property": "Bader charges", "method": {"name": "r²SCAN+rVV10, with Bader's analysis of the density", "program": "our DFT code", "known_error": "In our tests on over 100 crystals, our DFT code's and VASP's mean charges of an element differed by 0.01 e in the median, and by about 0.3 e at most, in perchlorates, where our DFT code's match a calculation with all the electrons."}, "notes": ["Sites are numbered by element in the order of the structure's list, and are given only where an element's atoms differ by 0.05 e or more.", "A Bader charge is not an oxidation state: in a salt it's usually smaller, and in an alloy it also counts how the atoms share the space.", "Our own script averages the atoms' charges, and gives any maximum of the density on a bond between two like atoms of a non-metal or metalloid to those atoms.", "The remaining notes are on the crystal's structure and ground state.", "The gap in r²SCAN+rVV10 is typically 20 to 30% too narrow, by our tests."], "structure": {"cell": {"a": 19.199, "b": 9.57, "c": 7.3, "beta": 103.14}, "sites": [["N", "8f", 0.0632, 0.2157, 0.38], ["H", "8f", 0.0484, 0.1334, 0.837], ["H", "8f", 0.146, 0.3256, 0.5443], ["H", "8f", 0.1647, 0.1219, 0.0545], ["H", "8f", 0.2404, 0.0733, 0.8323], ["H", "8f", 0.2425, 0.2755, 0.2885], ["H", "8f", 0.2196, 0.4428, 0.3594], ["Cd", "4e", 0, 0.4162, 0.25], ["C", "8f", 0.0349, 0.0916, 0.3183], ["C", "8f", 0.0709, 0.032, 0.882], ["C", "8f", 0.1271, 0.2214, 0.4991], ["C", "8f", 0.1371, 0.0253, 0.0051], ["C", "8f", 0.1678, 0.1038, 0.5645], ["C", "8f", 0.24, 0.1159, 0.6932], ["Br", "8f", 0.0876, 0.4041, 0.9765]], "relaxed_in": "r²SCAN+rVV10", "starting_structure": "a measured one from the Crystallography Open Database"}, "values": {"mean_charges_e": {"N": -1.33, "H": 0.06, "Cd": 1.15, "C": 0.17, "Br": -0.63}, "charges_of_unlike_sites_e": {"H1": 0.1, "H2": 0.09, "H3": 0.07, "H4": 0.04, "H5": 0.02, "H6": 0.05, "C1": 0.55, "C2": -0.02, "C3": 0.54, "C4": -0.03, "C5": 0.0, "C6": -0.02}, "mean_basin_volumes_Å3": {"N": 13.9, "H": 6.8, "Cd": 16.6, "C": 9.8, "Br": 38.9}}, "ground_state": {"method": "r²SCAN+rVV10", "program": "our DFT code", "energy_above_hull_meV_per_atom": 150, "magnetic_order": "none"}, "run_times": {"this_property": ["Our DFT code, r²SCAN+rVV10 single point with Bader charges (58 atoms, 60 k-points): 36 s on 16 vCPUs (AMD EPYC)."]}}